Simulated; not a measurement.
{"formula": "RbY2AgTe4", "space_group": "Cmcm", "property": "relaxed structure and formation energy", "method": {"name": "r²SCAN+rVV10", "program": "dft"}, "notes": ["A learned potential took the relaxation's first steps, and DFT finished it. No distortion of lower symmetry was looked for, except any that an order of spins or orbitals brings, so the crystal may be unstable against one.", "The values with spin–orbit coupling rest on a further run, with no atom moved. All the others leave it out.", "The hull is built from a list of measured and predicted phases of these elements, in the same method. Most of those were relaxed by a learned potential and then loosely by DFT, which in a few left the potential's cell as it was.", "In our tests the cohesive energies of 22 transition metals missed by 0.4 eV per atom on average, and a compound carries its elements' errors in proportion.", "A label such as Te1 counts that element's sites, in the structure's order.", "The formation energy is relative to bcc Rb, fcc Ag, hcp Y (ferromagnetic in r²SCAN+rVV10, unlike the real metal; the moments lower that metal by about 40 meV per Y atom) and trigonal Te.", "Our list of phases has no other structure of this formula, so none was compared.", "r²SCAN+rVV10 puts Cu's and Ag's filled d levels too high, so such a compound's gap is typically 0.6 to 1.1 eV too narrow, and can close.", "With spin–orbit coupling a gap in r²SCAN+rVV10 is usually too narrow, so it needn't be nearer the real one than the gap without."], "structure": {"cell": {"a": 4.463, "b": 15.008, "c": 15.703}, "sites": [["Rb", "4c", 0, 0.1228, 0.25], ["Ag", "4c", 0, 0.8393, 0.25], ["Y", "8f", 0, 0.3684, 0.068], ["Te", "4a", 0, 0, 0], ["Te", "4c", 0, 0.4459, 0.25], ["Te", "8f", 0, 0.2668, 0.6048]], "relaxed_in": "r²SCAN+rVV10", "before_relaxation": {"source": "a calculated one from the Alexandria database", "space_group": "Cmcm", "cell": {"a": 4.489, "b": 15.271, "c": 15.883}, "sites": [["Rb", "4c", 0, 0.1238, 0.25], ["Ag", "4c", 0, 0.8383, 0.25], ["Y", "8f", 0, 0.3695, 0.0685], ["Te", "4a", 0, 0, 0], ["Te", "4c", 0, 0.4454, 0.25], ["Te", "8f", 0, 0.2642, 0.6029]]}}, "values": {"formation_energy_eV_per_atom": -1.359, "energy_above_hull_meV_per_atom": 19, "cohesive_energy_eV_per_atom": 4.2, "band_gap_eV": 1.07, "gap_is_direct": false, "least_direct_gap_eV": 1.33, "density_g_per_cm3": 5.57, "volume_Å3_per_atom": 32.87, "magnetic_order": "none", "formation_energy_with_spin_orbit_eV_per_atom": -1.351, "band_gap_with_spin_orbit_eV": 0.87, "least_direct_gap_with_spin_orbit_eV": 1.14, "dimensions_of_bonding": 3, "is_polar": false, "nearest_neighbours_Å": {"Ag–Te": 2.75, "Y–Te": 3.07, "Rb–Te": 3.47}, "neighbours": {"Rb": "8 Te (2 at 3.47, 4 at 3.59 and 2 at 4.34 Å) and 3 Ag (2 at 3.94 and 1 at 4.26 Å) [1 more Te at 4.85 Å]", "Ag": "4 Te (2 at 2.75 and 2 at 2.78 Å) [AgTe₄ tetrahedron]", "Y": "6 Te at 3.07 to 3.17 Å [YTe₆ octahedron, angles 81 to 94°]", "Te1": "4 Y at 3.17 Å and 2 Rb at 4.34 Å", "Te2": "2 Ag at 2.75 Å (109° apart), 2 Y at 3.09 Å and 2 Rb at 3.47 Å", "Te3": "1 Ag at 2.78 Å, 3 Y (2 at 3.07 and 1 at 3.11 Å) and 2 Rb at 3.59 Å"}, "shortest_distances_of_other_pairs_Å": {"Ag–Y": 3.65}, "lowest_mixture_of_other_formulas": [{"formula": "RbY2Ag3Te5", "space_group": "Cmcm", "share_of_atoms": 0.458, "formation_energy_eV_per_atom": -1.034, "structure_is_by_analogy": true}, {"formula": "RbYTe2", "space_group": "R-3m", "share_of_atoms": 0.333, "formation_energy_eV_per_atom": -1.66, "structure_is_by_analogy": true}, {"formula": "Y2Te3", "space_group": "Fddd", "share_of_atoms": 0.208, "formation_energy_eV_per_atom": -1.685, "structure_is_from": "the Materials Project"}], "energy_above_that_mixture_meV_per_atom": 19}, "notes_on_the_results": {"notes": ["Through its 4 Te, Ag shares edges with 4 Y, and corners with 2 Ag (Ag–Te–Ag 109°) and 2 Y. Through its 6 Te, Y shares edges with 2 Ag and 5 Y, and corners with 1 Ag and 3 Y (Y–Te–Y 136 to 180°). That count leaves out Rb.", "No moments survive from a start with parallel spins.", "The band gap is indirect, from Γ to the zone-boundary point k = (0, 1, 0). The least direct gap lies at a point near k = (0, 0.5, 0). Here k is in the reciprocal axes of the conventional cell."], "on_the_method": {"known_error": "On compounds with a large volume per atom in our tests, it missed measured formation enthalpies by 0.06 eV per atom and volumes by 1.7% on average. Its competing phases and elements may have used any of our builds. Put on one zero, their energies agreed within 0.13 meV per atom in nine of ten, but about one magnetic run in fifty ended in another state."}}, "run_times": {"relaxation_and_ground_state": ["The learned potential PET-MAD, first guess at the structure, which DFT may not use (16 atoms): 12 s on 4 vCPUs (AMD EPYC).", "r²SCAN+rVV10 single point, 2 runs (16 atoms): 12 s (12 k-points) and 46 s (24 k-points, spin-polarised) on 4 vCPUs (Intel Xeon).", "r²SCAN+rVV10 single point (16 atoms, 80 k-points): 17 s on 16 vCPUs (Intel Xeon).", "r²SCAN+rVV10 relaxation (16 atoms, 24 k-points, 5 steps): 10 s on 16 vCPUs (Intel Xeon).", "r²SCAN+rVV10 single point with band energies, 2 runs (16 atoms, 24 k-points): 11 s (bands at 15 k-points) and 13 s (bands at 28 k-points) on 16 vCPUs (Intel Xeon).", "r²SCAN+rVV10+SOC single point with band energies, 2 runs (16 atoms, 12 k-points): 19 s (bands at 9 k-points) and 2.2 min (with a search for the band edges over many further k-points) on 16 vCPUs (Intel Xeon).", "Together these used 58 vCPU-minutes."]}}